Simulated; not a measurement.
{"formula": "ScIr3B", "space_group": "Pm-3m", "property": "plasma frequency and Fermi velocity", "method": {"name": "r²SCAN", "program": "The DFT code and BoltzTraP2 26.3.1", "known_error": "In our tests on 28 metals, its plasma frequencies missed the measured ones by 13% in the median and were mostly too high, most of all in the magnets Fe and FeSn, at 1.7 and 2.6 times the measured."}, "notes": ["BoltzTraP2 interpolated the bands from 110 irreducible k-points. The sums over the Fermi surface are at 300 K, without spin–orbit coupling. The plasma frequency is Drude's, unscreened. All electrons are taken to have one mean free path λ, which isn't calculated. Correlations that make electrons heavier are left out."], "structure": {"cell": {"a": 4.117}, "sites": [["Sc", "1a", 0, 0, 0], ["Ir", "3c", 0, 0.5, 0.5], ["B", "1b", 0.5, 0.5, 0.5]], "relaxed_in": "r²SCAN", "starting_structure": "a calculated one from the Materials Project"}, "values": {"plasma_frequency_eV": 4.07, "rms_fermi_velocity_1e5_m_per_s": 4.63, "resistivity_times_mean_free_path_1e-16_ohm_m2": 14.0}, "ground_state": {"method": "r²SCAN", "program": "dft", "energy_above_hull_meV_per_atom": 92, "magnetic_order": "none"}, "run_times": {"this_property": ["r²SCAN single point with band energies, 3 runs (5 atoms, 686 k-points): from 4 s (bands at 56 k-points) to 8 s (bands at 320 k-points) on 4 vCPUs, summing to 17 s.", "BoltzTraP2, band interpolation and Boltzmann transport, 2 runs (5 atoms, 2 bands): 2 s (56 irreducible k-points) and 3 s (110 irreducible k-points) on 4 vCPUs (AMD EPYC).", "Together these used 88 vCPU-seconds."]}}